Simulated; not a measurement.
{"formula": "Cs2Sn(NH2)6", "space_group": "P-3", "property": "effective masses", "method": {"name": "r²SCAN+rVV10 without spin–orbit coupling or phonons, as the bare bands' conductivity masses, averaged over each edge's carriers at 300 K", "program": "The DFT code and BoltzTraP2 26.3.1", "known_error": "We have no test on bands as narrow as its holes', whose masses depend strongly on the functional, and whose real carriers often hop as small polarons, while in our tests the electrons' masses of 12 semiconductors were 8% off HSE06's."}, "notes": ["A carrier's mass is the harmonic mean over directions.", "The distance to the next band is the least at one k-point, among the states within 0.1 eV of the edge.", "Spin–orbit coupling on its heavy atoms can change the masses markedly.", "Values are capped at 50 mₑ. A heavier mass is only rough, and the interpolation's noise can make it far too light.", "The remaining notes are on the crystal's structure and ground state.", "The gap in r²SCAN+rVV10 is typically 20 to 30% too narrow, by our tests."], "structure": {"cell": {"a": 6.869, "c": 5.554}, "sites": [["Cs", "2d", "1/3", "2/3", 0.2402], ["Sn", "1a", 0, 0, 0], ["N", "6g", 0.1071, 0.3028, 0.7824], ["H", "6g", 0.0682, 0.2584, 0.6064], ["H", "6g", 0.1269, 0.7226, 0.7853]], "relaxed_in": "r²SCAN+rVV10", "starting_structure": "a calculated one from the Materials Project"}, "values": {"electron_mass_mₑ": 0.38, "electron_masses_by_direction_mₑ": {"in the ab plane": 0.37, "along c": 0.4}, "electron_density_of_states_mass_mₑ": 0.37, "effective_density_of_conduction_states_at_300_K_per_cm3": 5.7e+18, "conduction_bottom_at": "Γ", "distance_to_the_next_conduction_band_eV": 1.71, "hole_mass_mₑ": 3.1, "hole_masses_by_direction_mₑ": {"in the ab plane": 2.1, "along c": "over 50"}, "hole_density_of_states_mass_mₑ": 7.4, "effective_density_of_valence_states_at_300_K_per_cm3": 5.1e+20, "valence_top_at": "Γ", "distance_to_the_next_valence_band_eV": 0.0}, "ground_state": {"method": "r²SCAN+rVV10", "program": "dft", "energy_above_hull_meV_per_atom": 0, "magnetic_order": "none"}, "notes_on_the_results": {"notes": ["Holes, whose edge lies at Γ: 2.07 mₑ in the ab plane and 130 along c, with a harmonic mean of 3.08. Their density-of-states mass, with all bands and valleys, is 7.44 mₑ. Two bands meet at the edge."]}, "run_times": {"this_property": ["r²SCAN+rVV10 single point with band energies, 5 runs (21 atoms, 4×4×4 k-mesh): from 9 s (bands at 50 k-points) to 13 s (bands at 320 k-points) on 16 vCPUs (AMD EPYC), summing to 54 s.", "r²SCAN+rVV10 single point with band energies (21 atoms, 4×4×4 k-mesh, bands at 3 k-points): 8 s on 4 vCPUs (AMD EPYC).", "BoltzTraP2, band interpolation and Boltzmann transport (21 atoms, 5 bands, 406 irreducible k-points): 25 s on 4 vCPUs (AMD EPYC).", "Together these used 17 vCPU-minutes."]}}